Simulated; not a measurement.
{"formula": "LaIr2SnAs", "space_group": "P4/nmm", "property": "relaxed structure and formation energy", "method": {"name": "r²SCAN", "program": "our DFT code", "known_error": "On compounds other than oxides and halides in our tests, it missed measured formation enthalpies by 0.06 eV per atom and volumes by 1.6% on average. Its competing phases and elements may have used any of our builds. Put on one zero, their energies agreed within 0.13 meV per atom in nine of ten, but about one magnetic run in fifty ended in another state."}, "notes": ["A learned potential took the relaxation's first steps, and DFT finished it. No distortion of lower symmetry was looked for, except any that an order of spins or orbitals brings, so the crystal may be unstable against one.", "The values with spin–orbit coupling rest on a further run, with no atom moved. All the others leave it out. In our tests on six compounds, our DFT code and VASP differed by 0.01 eV per atom on average in the coupling's effect on the formation energy.", "The hull is built from a list of measured and predicted phases of these elements, in the same method. Most of those were relaxed by a learned potential and then loosely by DFT, which in a few left the potential's cell as it was.", "In our tests the cohesive energies of 22 transition metals missed by 0.4 eV per atom on average, and a compound carries its elements' errors in proportion.", "The states at the Fermi level are averaged over about 0.1 eV.", "A label such as Ir1 counts that element's sites, in the structure's order.", "Our list of phases has no other structure of this formula, so none was compared.", "r²SCAN puts grey tin, the reference for Sn, about 0.1 eV per atom too far below white tin, the metal (against the real difference in Mehl et al., arXiv:2010.07168). So a metal's formation energy can be about 0.1 eV too high for each Sn atom, as our fit to measured intermetallics also finds, with a wide scatter. That changes its energy above the hull only where elemental Sn is a competing phase."], "structure": {"origin_choice": 2, "cell": {"a": 4.488, "c": 10.171}, "sites": [["La", "2c", 0.25, 0.25, 0.2684], ["Ir", "2a", 0.75, 0.25, 0], ["Ir", "2c", 0.25, 0.25, 0.6016], ["Sn", "2c", 0.25, 0.25, 0.8622], ["As", "2b", 0.75, 0.25, 0.5]], "relaxed_in": "r²SCAN", "before_relaxation": {"source": "a calculated one from the Open Quantum Materials Database", "space_group": "P4/nmm", "origin_choice": 2, "cell": {"a": 4.497, "c": 10.28}, "sites": [["La", "2c", 0.25, 0.25, 0.2689], ["Ir", "2a", 0.75, 0.25, 0], ["Ir", "2c", 0.25, 0.25, 0.6033], ["Sn", "2c", 0.25, 0.25, 0.8613], ["As", "2b", 0.75, 0.25, 0.5]]}}, "values": {"formation_energy_eV_per_atom": -0.815, "energy_above_hull_meV_per_atom": 21, "cohesive_energy_eV_per_atom": 5.68, "band_gap_eV": 0.0, "states_at_fermi_level_per_eV_per_atom": 0.33, "unenhanced_sommerfeld_coefficient_mJ_per_K2_per_mol_of_atoms": 0.77, "density_g_per_cm3": 11.62, "volume_Å3_per_atom": 20.49, "magnetic_order": "none", "formation_energy_with_spin_orbit_eV_per_atom": -0.803, "band_gap_with_spin_orbit_eV": 0.0, "states_at_fermi_level_with_spin_orbit_per_eV_per_atom": 0.33, "dimensions_of_bonding": 3, "is_polar": false, "nearest_neighbours_Å": {"Ir–As": 2.47, "Ir–Sn": 2.65, "La–As": 3.25}, "neighbours": {"La": "4 As at 3.25 Å, 9 Ir (1 at 3.39, 4 at 3.44 and 4 at 3.53 Å) and 4 Sn at 3.44 Å", "Ir1": "4 Sn at 2.65 Å, 4 Ir at 3.17 Å and 4 La at 3.53 Å", "Ir2": "4 As at 2.47 Å, 1 Sn at 2.65 Å and 5 La (1 at 3.39 and 4 at 3.44 Å)", "Sn": "5 Ir at 2.65 Å and 4 La at 3.44 Å", "As": "4 Ir at 2.47 Å and 4 La at 3.25 Å [distorted AsIr₄La₄ triangular dodecahedron]"}, "lowest_mixture_of_other_formulas": [{"formula": "LaAs", "space_group": "Fm-3m", "share_of_atoms": 0.4, "formation_energy_eV_per_atom": -1.838, "structure_is_from": "the Materials Project"}, {"formula": "IrSn", "space_group": "P6_3/mmc", "share_of_atoms": 0.4, "formation_energy_eV_per_atom": -0.253, "structure_is_from": "the Materials Project"}, {"formula": "Ir", "share_of_atoms": 0.2}], "energy_above_that_mixture_meV_per_atom": 21}, "notes_on_the_results": {"notes": ["Through its 4 As, La shares a face with 1 Ir, edges with 4 La and 4 Ir, and corners with 4 La (La–As–La 87°) and 4 Ir. Through its 4 As, Ir2 shares a face with 1 La, edges with 4 La and 4 Ir, and corners with 4 La and 4 Ir (Ir–As–Ir 131°). That count leaves out Sn.", "The formation energy is relative to double hcp La, fcc Ir, grey Sn and black As (not its usual form).", "No lower state came from starting with parallel spins."]}, "run_times": {"relaxation_and_ground_state": ["The learned potential PET-MAD, first guess at the structure, which DFT may not use (10 atoms): 13 s on 4 vCPUs (AMD EPYC).", "Our DFT code, r²SCAN single point, 5 runs (10 atoms): from 9 s (192 k-points, light settings) to 20 s (432 k-points) on 4 vCPUs (AMD EPYC), summing to 74 s.", "Our DFT code, r²SCAN relaxation, 2 runs (10 atoms, 5 steps): 10 s (196 k-points) and 16 s (432 k-points) on 16 vCPUs (AMD EPYC).", "Our DFT code, r²SCAN single point with band energies (10 atoms, 216 k-points, bands at 115 k-points): 8 s on 16 vCPUs (AMD EPYC).", "Our DFT code, r²SCAN single point with density of states (10 atoms, 147 k-points, 1,176-point k-mesh for the density of states): 9 s on 16 vCPUs (AMD EPYC).", "Our DFT code, r²SCAN+SOC single point with density of states (10 atoms, 147 k-points, 1,176-point k-mesh for the density of states): 27 s on 16 vCPUs (AMD EPYC).", "Together these used 24 vCPU-minutes."]}}